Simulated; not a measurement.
{"formula": "Ba2GeBiAs", "space_group": "P2_1/m", "property": "relaxed structure and formation energy", "method": {"name": "r²SCAN+rVV10", "program": "dft"}, "notes": ["A learned potential took the relaxation's first steps, and DFT finished it. No distortion of lower symmetry was looked for, except any that an order of spins or orbitals brings, so the crystal may be unstable against one.", "The values with spin–orbit coupling rest on a further run, with no atom moved. All the others leave it out.", "The hull is built from a list of measured and predicted phases of these elements, in the same method. Most of those were relaxed by a learned potential and then loosely by DFT, which in a few left the potential's cell as it was.", "Without spin–orbit coupling, which lowers free atoms of Tl, Pb, Bi and Po, the cohesive energy is too high.", "The states at the Fermi level are averaged over about 0.1 eV.", "A label such as Ba1 counts that element's sites, in the structure's order.", "Our list of phases has no other structure of this formula, so none was compared."], "values": {"formation_energy_eV_per_atom": -0.939, "energy_above_hull_meV_per_atom": 62, "cohesive_energy_eV_per_atom": 3.76, "band_gap_eV": 0.0, "states_at_fermi_level_per_eV_per_atom": 0.13, "unenhanced_sommerfeld_coefficient_mJ_per_K2_per_mol_of_atoms": 0.3, "density_g_per_cm3": 5.78, "volume_Å3_per_atom": 36.27, "magnetic_order": "none", "formation_energy_with_spin_orbit_eV_per_atom": -0.937, "band_gap_with_spin_orbit_eV": 0.0, "states_at_fermi_level_with_spin_orbit_per_eV_per_atom": 0.15, "dimensions_of_bonding": 3, "is_polar": false, "nearest_neighbours_Å": {"Ge–As": 2.39, "Ge–Bi": 2.88, "Ba–As": 3.13}, "neighbours": {"Ba1": "2 As at 3.18 Å (96° apart), 4 Bi (2 at 3.67, 1 at 3.80 and 1 at 4.16 Å) and 3 Ge (2 at 3.97 and 1 at 4.07 Å)", "Ba2": "3 As (1 at 3.13 and 2 at 3.40 Å), 3 Ge (1 at 3.26 and 2 at 3.41 Å) and 3 Bi (2 at 4.02 and 1 at 4.04 Å)", "Ge": "1 As at 2.39 Å and 2 Bi at 2.88 Å", "Bi": "2 Ge at 2.88 Å (110° apart) and 7 Ba at 3.67 to 4.16 Å", "As": "1 Ge at 2.39 Å and 5 Ba (1 at 3.13, 2 at 3.18 and 2 at 3.40 Å) [AsGeBa₅ octahedron, angles 70 to 111°]"}, "lowest_mixture_of_other_formulas": [{"formula": "Ba2GeAs2", "space_group": "P2_1/c", "share_of_atoms": 0.5, "formation_energy_eV_per_atom": -1.112, "structure_is_from": "the Materials Project"}, {"formula": "Ba2Bi3", "space_group": "Immm", "share_of_atoms": 0.269, "formation_energy_eV_per_atom": -0.952, "structure_is_from": "the Materials Project"}, {"formula": "BaGe2", "space_group": "Pnma", "share_of_atoms": 0.15, "formation_energy_eV_per_atom": -0.644, "structure_is_from": "the Materials Project"}, {"formula": "Ba11Bi10", "space_group": "Immm", "share_of_atoms": 0.081, "formation_energy_eV_per_atom": -1.142, "structure_is_by_analogy": true}], "energy_above_that_mixture_meV_per_atom": 62}, "structure": {"cell": {"a": 7.725, "b": 4.728, "c": 10.344, "beta": 106.24}, "sites": [["Ba", "2e", 0.2339, 0.25, 0.407], ["Ba", "2e", 0.243, 0.25, 0.9806], ["Ge", "2e", 0.5277, 0.25, 0.8003], ["Bi", "2e", 0.6731, 0.25, 0.3103], ["As", "2e", 0.8395, 0.25, 0.8075]], "relaxed_in": "r²SCAN+rVV10", "before_relaxation": {"source": "a calculated one from the Alexandria database", "space_group": "P2_1/m", "cell": {"a": 7.911, "b": 4.776, "c": 10.462, "beta": 105.84}, "sites": [["Ba", "2e", 0.2401, 0.25, 0.4058], ["Ba", "2e", 0.24, 0.25, 0.9792], ["Ge", "2e", 0.5297, 0.25, 0.8031], ["Bi", "2e", 0.6674, 0.25, 0.3108], ["As", "2e", 0.8395, 0.25, 0.8086]]}}, "notes_on_the_results": {"notes": ["Through its 2 As, Ba1 shares an edge with 1 Ba, and corners with 6 Ba (Ba–As–Ba 96 to 159°). Through its 3 As, Ba2 shares edges with 3 Ba, and corners with 6 Ba (Ba–As–Ba 88 to 159°). That count leaves out Ge and Bi.", "The formation energy is relative to bcc Ba, diamond Ge, rhombohedral Bi and grey As.", "No moments survive from a start with parallel spins.", "It has no gap, as the valence and conduction bands overlap, by at least 0.37 eV.", "With spin–orbit coupling it has no gap, as the valence and conduction bands overlap by at least 0.28 eV. Without it there is none, as they overlap by at least 0.37 eV. The two overlaps come from different k-points, so a change in them needn't all be the coupling's."], "on_the_method": {"known_error": "On compounds with a large volume per atom in our tests, it missed measured formation enthalpies by 0.06 eV per atom and volumes by 1.7% on average. Its competing phases and elements may have used any of our builds. Put on one zero, their energies agreed within 0.13 meV per atom in nine of ten, but about one magnetic run in fifty ended in another state."}}, "run_times": {"relaxation_and_ground_state": ["The learned potential PET-MAD, first guess at the structure, which DFT may not use (10 atoms): 10 s on 4 vCPUs (AMD EPYC).", "r²SCAN+rVV10 single point, 2 runs (10 atoms): 16 s (96 k-points, light settings) and 25 s (32 k-points, spin-polarised) on 4 vCPUs.", "r²SCAN+rVV10 single point (10 atoms, 96 k-points, spin-polarised, light settings): 12 s on 16 vCPUs (AMD EPYC).", "r²SCAN+rVV10 relaxation, 3 runs (10 atoms): from 15 s (96 k-points, 6 steps) to 33 s (270 k-points, 7 steps) on 16 vCPUs (AMD EPYC), summing to 68 s.", "r²SCAN+rVV10 single point with band energies, 2 runs (10 atoms, 120 k-points): 12 s (bands at 31 k-points) and 28 s (bands at 198 k-points) on 16 vCPUs (AMD EPYC).", "r²SCAN+rVV10 single point with density of states (10 atoms, 48 k-points, 384-point k-mesh for the density of states): 18 s on 16 vCPUs (AMD EPYC).", "r²SCAN+rVV10+SOC single point with density of states (10 atoms, 48 k-points, 384-point k-mesh for the density of states): 40 s on 16 vCPUs (AMD EPYC).", "r²SCAN+rVV10+SOC single point with band energies (10 atoms, 48 k-points, bands at 15 k-points): 14 s on 16 vCPUs (AMD EPYC).", "Together these used 55 vCPU-minutes."]}}